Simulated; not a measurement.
{"series": "Responses to fields and strains: AlN with 2 X on cation sites and 2 La on cation sites, in a cell of 48 formula units, stress-free", "what_changes": "the element X", "about": "These values are gathered from the members' own records, and the series may have further members that aren't given here. A pair of members is compared in the methods that have both. The methods disagree on it if two put it in opposite orders, each by more than any stated margin, and it's otherwise too close to tell if one is within that margin. Signs are counted likewise. A percentage is null where the mean size is within the margin. Agreement between methods doesn't show that they're right.", "quantities": [{"quantity": "the wurtzite phase's static permittivity along c", "methods_and_checks": ["DFT, for one domain at 0 K, from structures that the learned potential PET-MAD proposed. Each functional has its own relaxations. Against measurements, the static permittivity of stress-free cells in r²SCAN+rVV10 had errors of −35 to +15% (9 values) in AlN and its alloys."], "members": [{"member": "B", "r²SCAN+rVV10": 10.6, "r²SCAN": 10.63, "PBEsol": 11.24, "LDA": 10.99, "HSE06": 10.43}, {"member": "In", "r²SCAN+rVV10": 10.27, "r²SCAN": 10.3, "PBEsol": 10.99, "LDA": 10.71, "HSE06": 10.18}, {"member": "Ga", "r²SCAN+rVV10": 10.23, "r²SCAN": 10.25, "PBEsol": 10.93, "LDA": 10.66, "HSE06": 10.13}], "agreement": {"margin": 0.05, "all methods": {"on_each_member's_sign": {"agree": 3, "disagree": 0}, "on_each_pair's_order": {"agree": 2, "disagree": 0, "too_close_to_tell": 1}}, "r²SCAN against r²SCAN+rVV10": {"on_each_member's_sign": {"agree": 3, "disagree": 0}, "on_each_pair's_order": {"agree": 2, "disagree": 0, "too_close_to_tell": 1}, "mean_difference": 0.0267, "mean_absolute_difference_as_percent_of_the_mean_size": 0.3, "mean_absolute_difference_in_changes_between_members_as_percent_of_their_mean_size": 2.7}, "PBEsol against r²SCAN+rVV10": {"on_each_member's_sign": {"agree": 3, "disagree": 0}, "on_each_pair's_order": {"agree": 2, "disagree": 0, "too_close_to_tell": 1}, "mean_difference": 0.687, "mean_absolute_difference_as_percent_of_the_mean_size": 6.6, "mean_absolute_difference_in_changes_between_members_as_percent_of_their_mean_size": 21.6}, "LDA against r²SCAN+rVV10": {"on_each_member's_sign": {"agree": 3, "disagree": 0}, "on_each_pair's_order": {"agree": 2, "disagree": 0, "too_close_to_tell": 1}, "mean_difference": 0.42, "mean_absolute_difference_as_percent_of_the_mean_size": 4.1, "mean_absolute_difference_in_changes_between_members_as_percent_of_their_mean_size": 13.5}, "HSE06 against r²SCAN+rVV10": {"on_each_member's_sign": {"agree": 3, "disagree": 0}, "on_each_pair's_order": {"agree": 2, "disagree": 0, "too_close_to_tell": 1}, "mean_difference": -0.12, "mean_absolute_difference_as_percent_of_the_mean_size": 1.2, "mean_absolute_difference_in_changes_between_members_as_percent_of_their_mean_size": 21.6}}}, {"quantity": "the wurtzite phase's e33, in C/m²", "methods_and_checks": ["DFT, for one domain at 0 K, from structures that the learned potential PET-MAD proposed. Each functional has its own relaxations. Against measurements, the constants e of stress-free cells in r²SCAN+rVV10 had errors of −13 to +24% (14 values) in AlN and its alloys."], "members": [{"member": "B", "r²SCAN+rVV10": 1.57, "r²SCAN": 1.52, "PBEsol": 1.64, "LDA": 1.72, "HSE06": 1.57}, {"member": "In", "r²SCAN+rVV10": 1.47, "r²SCAN": 1.42, "PBEsol": 1.55, "LDA": 1.62, "HSE06": 1.48}, {"member": "Ga", "r²SCAN+rVV10": 1.49, "r²SCAN": 1.44, "PBEsol": 1.57, "LDA": 1.64, "HSE06": 1.5}], "agreement": {"margin": 0.015, "all methods": {"on_each_member's_sign": {"agree": 3, "disagree": 0}, "on_each_pair's_order": {"agree": 3, "disagree": 0}}, "r²SCAN against r²SCAN+rVV10": {"on_each_member's_sign": {"agree": 3, "disagree": 0}, "on_each_pair's_order": {"agree": 3, "disagree": 0}, "mean_difference": -0.05, "mean_absolute_difference_as_percent_of_the_mean_size": 3.3, "mean_absolute_difference_in_changes_between_members_as_percent_of_their_mean_size": 0.0}, "PBEsol against r²SCAN+rVV10": {"on_each_member's_sign": {"agree": 3, "disagree": 0}, "on_each_pair's_order": {"agree": 3, "disagree": 0}, "mean_difference": 0.0767, "mean_absolute_difference_as_percent_of_the_mean_size": 5.1, "mean_absolute_difference_in_changes_between_members_as_percent_of_their_mean_size": 10.0}, "LDA against r²SCAN+rVV10": {"on_each_member's_sign": {"agree": 3, "disagree": 0}, "on_each_pair's_order": {"agree": 3, "disagree": 0}, "mean_difference": 0.15, "mean_absolute_difference_as_percent_of_the_mean_size": 9.9, "mean_absolute_difference_in_changes_between_members_as_percent_of_their_mean_size": 0.0}, "HSE06 against r²SCAN+rVV10": {"on_each_member's_sign": {"agree": 3, "disagree": 0}, "on_each_pair's_order": {"agree": 3, "disagree": 0}, "mean_difference": 0.00667, "mean_absolute_difference_as_percent_of_the_mean_size": 0.4, "mean_absolute_difference_in_changes_between_members_as_percent_of_their_mean_size": 10.0}}}, {"quantity": "the wurtzite phase's d33 with its plane clamped, in pm/V", "methods_and_checks": ["DFT, for one domain at 0 K, from structures that the learned potential PET-MAD proposed. Each functional has its own relaxations. Against measurements, the constants d of stress-free cells in r²SCAN+rVV10 had errors of −22 to +28% (9 values) in AlN and its alloys."], "members": [{"member": "B", "r²SCAN+rVV10": 4.3, "r²SCAN": 4.17, "PBEsol": 4.85, "LDA": 4.84, "HSE06": 4.32}, {"member": "In", "r²SCAN+rVV10": 4.15, "r²SCAN": 4.02, "PBEsol": 4.74, "LDA": 4.7, "HSE06": 4.21}, {"member": "Ga", "r²SCAN+rVV10": 4.1, "r²SCAN": 3.97, "PBEsol": 4.7, "LDA": 4.68, "HSE06": 4.16}], "agreement": {"margin": 0.05, "all methods": {"on_each_member's_sign": {"agree": 3, "disagree": 0}, "on_each_pair's_order": {"agree": 2, "disagree": 0, "too_close_to_tell": 1}}, "r²SCAN against r²SCAN+rVV10": {"on_each_member's_sign": {"agree": 3, "disagree": 0}, "on_each_pair's_order": {"agree": 2, "disagree": 0, "too_close_to_tell": 1}, "mean_difference": -0.13, "mean_absolute_difference_as_percent_of_the_mean_size": 3.1, "mean_absolute_difference_in_changes_between_members_as_percent_of_their_mean_size": 0.0}, "PBEsol against r²SCAN+rVV10": {"on_each_member's_sign": {"agree": 3, "disagree": 0}, "on_each_pair's_order": {"agree": 2, "disagree": 0, "too_close_to_tell": 1}, "mean_difference": 0.58, "mean_absolute_difference_as_percent_of_the_mean_size": 13.9, "mean_absolute_difference_in_changes_between_members_as_percent_of_their_mean_size": 25.0}, "LDA against r²SCAN+rVV10": {"on_each_member's_sign": {"agree": 3, "disagree": 0}, "on_each_pair's_order": {"agree": 2, "disagree": 0, "too_close_to_tell": 1}, "mean_difference": 0.557, "mean_absolute_difference_as_percent_of_the_mean_size": 13.3, "mean_absolute_difference_in_changes_between_members_as_percent_of_their_mean_size": 20.0}, "HSE06 against r²SCAN+rVV10": {"on_each_member's_sign": {"agree": 3, "disagree": 0}, "on_each_pair's_order": {"agree": 2, "disagree": 0, "too_close_to_tell": 1}, "mean_difference": 0.0467, "mean_absolute_difference_as_percent_of_the_mean_size": 1.1, "mean_absolute_difference_in_changes_between_members_as_percent_of_their_mean_size": 20.0}}}, {"quantity": "the wurtzite phase's thickness coupling kt², in %", "methods_and_checks": ["DFT, for one domain at 0 K, from structures that the learned potential PET-MAD proposed. Each functional has its own relaxations. Against measurements, the coupling of stress-free cells in r²SCAN+rVV10 had errors of −4 to +94% (7 values) in AlN and its alloys."], "members": [{"member": "B", "r²SCAN+rVV10": 6.7, "r²SCAN": 6.3, "PBEsol": 7.4, "LDA": 7.9, "HSE06": 6.8}, {"member": "In", "r²SCAN+rVV10": 6.3, "r²SCAN": 5.9, "PBEsol": 7.0, "LDA": 7.4, "HSE06": 6.5}, {"member": "Ga", "r²SCAN+rVV10": 6.3, "r²SCAN": 5.9, "PBEsol": 7.1, "LDA": 7.5, "HSE06": 6.5}], "agreement": {"margin": 0.15, "all methods": {"on_each_member's_sign": {"agree": 3, "disagree": 0}, "on_each_pair's_order": {"agree": 2, "disagree": 0, "too_close_to_tell": 1}}, "r²SCAN against r²SCAN+rVV10": {"on_each_member's_sign": {"agree": 3, "disagree": 0}, "on_each_pair's_order": {"agree": 2, "disagree": 0, "too_close_to_tell": 1}, "mean_difference": -0.4, "mean_absolute_difference_as_percent_of_the_mean_size": 6.2, "mean_absolute_difference_in_changes_between_members_as_percent_of_their_mean_size": 0.0}, "PBEsol against r²SCAN+rVV10": {"on_each_member's_sign": {"agree": 3, "disagree": 0}, "on_each_pair's_order": {"agree": 2, "disagree": 0, "too_close_to_tell": 1}, "mean_difference": 0.733, "mean_absolute_difference_as_percent_of_the_mean_size": 11.4, "mean_absolute_difference_in_changes_between_members_as_percent_of_their_mean_size": 25.0}, "LDA against r²SCAN+rVV10": {"on_each_member's_sign": {"agree": 3, "disagree": 0}, "on_each_pair's_order": {"agree": 2, "disagree": 0, "too_close_to_tell": 1}, "mean_difference": 1.17, "mean_absolute_difference_as_percent_of_the_mean_size": 18.1, "mean_absolute_difference_in_changes_between_members_as_percent_of_their_mean_size": 25.0}, "HSE06 against r²SCAN+rVV10": {"on_each_member's_sign": {"agree": 3, "disagree": 0}, "on_each_pair's_order": {"agree": 2, "disagree": 0, "too_close_to_tell": 1}, "mean_difference": 0.167, "mean_absolute_difference_as_percent_of_the_mean_size": 2.6, "mean_absolute_difference_in_changes_between_members_as_percent_of_their_mean_size": 25.0}}}, {"quantity": "the wurtzite phase's C33, in GPa", "methods_and_checks": ["DFT, for one domain at 0 K, from structures that the learned potential PET-MAD proposed. Each functional has its own relaxations. Against measurements, the stiffness of stress-free cells in r²SCAN+rVV10 had errors of −16 to +14% (19 values) in AlN and its alloys."], "members": [{"member": "B", "r²SCAN+rVV10": 366.0, "r²SCAN": 365.0, "PBEsol": 339.0, "LDA": 354.0, "HSE06": 364.0}, {"member": "In", "r²SCAN+rVV10": 355.0, "r²SCAN": 354.0, "PBEsol": 328.0, "LDA": 344.0, "HSE06": 353.0}, {"member": "Ga", "r²SCAN+rVV10": 362.0, "r²SCAN": 361.0, "PBEsol": 334.0, "LDA": 350.0, "HSE06": 359.0}], "agreement": {"margin": 1.5, "all methods": {"on_each_member's_sign": {"agree": 3, "disagree": 0}, "on_each_pair's_order": {"agree": 3, "disagree": 0}}, "r²SCAN against r²SCAN+rVV10": {"on_each_member's_sign": {"agree": 3, "disagree": 0}, "on_each_pair's_order": {"agree": 3, "disagree": 0}, "mean_difference": -1.0, "mean_absolute_difference_as_percent_of_the_mean_size": 0.3, "mean_absolute_difference_in_changes_between_members_as_percent_of_their_mean_size": 0.0}, "PBEsol against r²SCAN+rVV10": {"on_each_member's_sign": {"agree": 3, "disagree": 0}, "on_each_pair's_order": {"agree": 3, "disagree": 0}, "mean_difference": -27.3, "mean_absolute_difference_as_percent_of_the_mean_size": 7.6, "mean_absolute_difference_in_changes_between_members_as_percent_of_their_mean_size": 9.1}, "LDA against r²SCAN+rVV10": {"on_each_member's_sign": {"agree": 3, "disagree": 0}, "on_each_pair's_order": {"agree": 3, "disagree": 0}, "mean_difference": -11.7, "mean_absolute_difference_as_percent_of_the_mean_size": 3.2, "mean_absolute_difference_in_changes_between_members_as_percent_of_their_mean_size": 9.1}, "HSE06 against r²SCAN+rVV10": {"on_each_member's_sign": {"agree": 3, "disagree": 0}, "on_each_pair's_order": {"agree": 3, "disagree": 0}, "mean_difference": -2.33, "mean_absolute_difference_as_percent_of_the_mean_size": 0.6, "mean_absolute_difference_in_changes_between_members_as_percent_of_their_mean_size": 9.1}}}]}